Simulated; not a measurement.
{"formula": "Bi2S3", "space_group": "Pnma", "property": "the electronic and static permittivities, Born charges and optical vibrations at Γ", "method": {"name": "the dielectric response, starting from the crystal as relaxed in PBE", "program": "our DFT code", "run_in": "PBE", "as_run": ["Our DFT code calculated the response to a field and the vibrations at Γ by perturbation theory in PBE, for the relaxed crystal."], "by_quantity": ["birefringence: PBE, of the electrons alone, at long wavelengths; in size", "refractive index: PBE, of the electrons alone, at long wavelengths"], "in_general": "Perturbation theory gives the electronic permittivity and, except in most magnets, the Born charges. Where it can't take the ground state's functional, another stands in. Harmonic vibrations give the ions' part. Against measurements, r²SCAN's electronic permittivity was typically 5% off (HSE06's 2%), at worst 31% high or 66% low, and the top frequency 3%. Across 120 crystals, r²SCAN's static permittivity was typically 4% off below 20, and 21% above. Our DFT code gives the electrons' response and force constants. A repeat uses VASP. Our own scripts take slopes where runs give only forces or Berry phases, impose symmetry and sum rules, find the modes, and apply Gonze and Lee's formulas."}, "notes": ["Our DFT code calculated the response to a field and the vibrations at Γ by perturbation theory in PBE, for the relaxed crystal."], "caution": "Some of these results are doubtful; see the notes after them.", "structure": {"cell": {"a": 11.852, "b": 4.02, "c": 11.184}, "sites": [["Bi", "4c", 0.021, 0.25, 0.1729], ["Bi", "4c", 0.3459, 0.25, 0.9675], ["S", "4c", 0.0468, 0.25, 0.6299], ["S", "4c", 0.2099, 0.25, 0.3097], ["S", "4c", 0.3776, 0.25, 0.5538]], "relaxed_in": "PBE", "starting_structure": "a measured one from the Crystallography Open Database"}, "values": {"electronic_permittivity": 12.19, "static_permittivity": 62.7, "refractive_index": 3.491, "birefringence": 0.7, "lowest_optical_vibration_at_Γ_in_cm⁻¹": -5, "highest_vibration_at_Γ_without_the_longitudinal_shift_in_cm⁻¹": 288, "highest_vibration_at_Γ_with_the_longitudinal_shift_in_cm⁻¹": 289}, "notes_on_the_results": {"notes": ["Electronic permittivity ε∞, with the ions held: 9.16 along a, 13.88 along b and 13.52 along c, with a mean of 12.19. Well below the gap and above the vibrations, the mean gives a refractive index of 3.491, and the birefringence is 0.700. Light that passes straight through the layers has indices of 3.677 and 3.726, which differ by 0.049. In PBE, whose gaps are usually too narrow, the least direct gap is only 1.38 eV, and spin–orbit coupling is left out, so the index and the figures that follow from it may be far off.", "Born charges in e, as means over directions: Bi1 +4.97 (principal values +2.48, +5.48 and +6.96), Bi2 +4.58 (principal values +3.34, +4.01 and +6.39), S1 −3.26 (principal values −4.06, −3.88 and −1.82), S2 −2.90 (principal values −3.57, −3.46 and −1.68), S3 −3.40 (principal values −4.43, −3.88 and −1.87).", "Static permittivity, with the ions free and the cell held: 17.2 along a, 83.5 along b and 87.5 along c, with a mean of 62.7. For a field straight across the layers it is 17.2. Of the 50.5 that the ions add to the mean, 19.4 comes from the vibration at 101 cm⁻¹ (kinetic energy 82% S and 18% Bi), 8.34 from that at 75 cm⁻¹ (77% Bi and 23% S) and 7.33 from that at 111 cm⁻¹ (74% S and 26% Bi). No mean frequency of the polar vibrations is given, since the lowest vibration came out imaginary.", "Optical vibrations at Γ, without the longitudinal shift, run from 5i to 288 cm⁻¹, and number 57. The lowest one's kinetic energy is 83% Bi and 17% S, and the highest one's 89% S and 11% Bi. With the field that a long polar wave brings, the highest frequency in any direction is 289 cm⁻¹.", "The lowest frequency is too near zero to tell whether the crystal would distort, since for such a vibration a real one under 20 cm⁻¹ can't be told from an imaginary one.", "By site, the lowest vibration's kinetic energy is 52% Bi2 and 31% Bi1."], "on_the_method": {"caveats": ["In PBE, whose gaps are usually too narrow, the least direct gap is only 1.38 eV, and spin–orbit coupling is left out, so the index and the figures that follow from it may be far off.", "No mean frequency of the polar vibrations is given, since the lowest vibration came out imaginary.", "The lowest frequency is too near zero to tell whether the crystal would distort, since for such a vibration a real one under 20 cm⁻¹ can't be told from an imaginary one."]}}, "run_times": {"this_calculation": ["Our DFT code, PBE DFPT Γ-point phonons, permittivity and Born charges with their ground state (20 atoms, 40 k-points, 504-point k-mesh for the field's response in a reduced basis): 33 min on 16 vCPUs (Intel Xeon)."]}}